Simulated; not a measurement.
{"formula": "BaSrCoF6", "space_group": "P-31c", "property": "relaxed structure and formation energy", "method": {"name": "r²SCAN+U (U = 2.3 eV on Co)", "program": "dft", "known_error": "On oxides and halides with a U in our tests, it missed measured formation enthalpies by 0.03 eV per atom and volumes by 1% on average. Its competing phases and elements may have used any of our builds. Put on one zero, their energies agreed within 0.13 meV per atom in nine of ten, but about one magnetic run in fifty ended in another state."}, "notes": ["A learned potential took the relaxation's first steps, and DFT finished it. No distortion of lower symmetry was looked for, except any that an order of spins or orbitals brings, so the crystal may be unstable against one.", "The hull is built from a list of measured and predicted phases of these elements, in the same method. Most of those were relaxed by a learned potential and then loosely by DFT, which in a few left the potential's cell as it was.", "The energies of the metals with a U, and of O₂, F₂ and Cl₂, each have a shift that is fitted to measured formation enthalpies.", "In our tests on fluorides of Cr and Co, the method favoured the metal's higher valence by about 0.2 eV per metal atom, which bears on the energy above the hull.", "The formation energy is relative to bcc Ba, fcc Sr (ferromagnetic in r²SCAN, unlike the real metal; the moments lower that metal by about 8 meV per Sr atom), Co's fitted energy and F₂'s fitted energy.", "Our list of phases has no other structure of this formula, so none was compared.", "In our tests on five chlorides and bromides, the gap in r²SCAN with a U was up to 1.5 eV too narrow. We have tested no fluoride, whose gap may be several eV too narrow.", "r²SCAN+U can choose the wrong magnetic order, or give one to a crystal that really has none."], "caution": "Some of these results are doubtful; see the notes after them.", "values": {"formation_energy_eV_per_atom": -3.506, "energy_above_hull_meV_per_atom": 108, "band_gap_eV": 4.09, "gap_is_direct": true, "least_direct_gap_eV": 4.09, "density_g_per_cm3": 4.08, "volume_Å3_per_atom": 18.01, "magnetic_order": "ferromagnetic", "kind_of_order_is_decided_in_this_method": false, "net_moment_μB_per_formula_unit": 3.0, "dimensions_of_bonding": 3, "is_polar": false, "nearest_neighbours_Å": {"Co–F": 2.06, "Sr–F": 2.4, "Ba–F": 2.61}, "neighbours": {"Ba": "6 F at 2.61 Å [BaF₆ octahedron]", "Sr": "6 F at 2.40 Å [SrF₆ octahedron, angles 73 to 99°]", "Co": "6 F at 2.06 Å [CoF₆ octahedron]", "F": "1 Co at 2.06 Å, 1 Sr at 2.40 Å and 1 Ba at 2.61 Å"}, "shortest_distances_of_other_pairs_Å": {"Sr–Co": 3.42}, "lowest_mixture_of_other_formulas": [{"formula": "Ba2Co3F10", "space_group": "C2/m", "share_of_atoms": 0.556, "formation_energy_eV_per_atom": -3.114, "structure_is_from": "Alexandria"}, {"formula": "SrF2", "space_group": "Fm-3m", "share_of_atoms": 0.333, "formation_energy_eV_per_atom": -4.254, "structure_is_from": "the Materials Project"}, {"formula": "BaF2", "space_group": "Fm-3m", "share_of_atoms": 0.111, "formation_energy_eV_per_atom": -4.197, "structure_is_from": "the Materials Project"}], "energy_above_that_mixture_meV_per_atom": 108}, "structure": {"cell": {"a": 5.927, "c": 10.656}, "sites": [["Ba", "2b", 0, 0, 0], ["Sr", "2c", "1/3", "2/3", 0.25], ["Co", "2d", "2/3", "1/3", 0.25], ["F", "12i", 0.0438, 0.3782, 0.6429]], "relaxed_in": "r²SCAN+U (U = 2.3 eV on Co)", "before_relaxation": {"source": "a calculated one from the Alexandria database", "space_group": "P-31c", "cell": {"a": 5.976, "c": 10.844}, "sites": [["Ba", "2b", 0, 0, 0], ["Sr", "2c", "1/3", "2/3", 0.25], ["Co", "2d", "2/3", "1/3", 0.25], ["F", "12i", 0.0431, 0.3786, 0.6429]]}}, "notes_on_the_results": {"notes": ["Another state ties with parallel spins, which are shown by convention.", "The lowest orders that were compared lie within 1 meV per magnetic atom of each other, so in this method the crystal would order only below about 10 K, if at all, unless other pairs of spins couple more strongly.", "Through its 6 F, Ba shares corners with 6 Sr and 6 Co. Through its 6 F, Sr shares edges with 3 Co, and corners with 6 Ba. Through its 6 F, Co shares edges with 3 Sr, and corners with 6 Ba.", "The magnetic order is undecided, since the lowest states are too close to rank with confidence.", "Occupations of the d shells' natural orbitals, out of 1 for each spin, with U = 2.3 eV on Co: Co, majority 1.00 × 5 and minority 1.00 × 2, 0.09 × 2, 0.03.", "The electrons with a U may settle in several states, and this is the lowest that a search found in this cell.", "The band gap is direct, at Γ. Both edges of the gap belong to the minority spin."]}, "run_times": {"relaxation_and_ground_state": ["The learned potential PET-OMat, first guess at the structure, which DFT may not use (18 atoms): 8 s on 4 vCPUs (AMD EPYC).", "r²SCAN+U single point, 8 runs (18 atoms, spin-polarised): from 12 s (32 k-points, light settings) to 25 s (48 k-points, light settings) on 4 vCPUs (AMD EPYC), summing to 2.5 min.", "r²SCAN+U single point, 6 runs (spin-polarised): from 12 s (36 atoms, 24 k-points, light settings) to 23 s (36 atoms, 32 k-points, light settings) on 16 vCPUs (AMD EPYC), summing to 98 s.", "r²SCAN+U search for the lowest filling of the orbitals, 2 runs (18 atoms, 12 k-points, spin-polarised, light settings): 14 to 64 s each on 4 vCPUs (AMD EPYC).", "r²SCAN+U relaxation (18 atoms, 48 k-points, spin-polarised, 5 steps): 13 s on 16 vCPUs (AMD EPYC).", "r²SCAN+U single point (18 atoms, 48 k-points, light settings): 16 s on 4 vCPUs (AMD EPYC).", "r²SCAN+U single point with band energies, 2 runs (18 atoms, 150 k-points, spin-polarised): 14 s (bands at 21 k-points) and 17 s (bands at 38 k-points) on 16 vCPUs (AMD EPYC).", "Together these used 54 vCPU-minutes."]}}